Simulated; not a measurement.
{"formula": "Mg3PtO2(BO3)2", "space_group": "C2/m", "property": "surface energy and band edges", "of": {"face": "(1 0 0)", "termination": "O, with Mg at 0.10 Å, O at 0.23 Å and B at 0.70 Å beneath it as cut"}, "method": {"name": "r²SCAN on a slab, with HSE06 for the band edges that are marked so", "program": "dft", "known_error": "In our tests on ten faces, ionisation energies were on average 0.4 eV off in HSE06 and 0.8 in r²SCAN, and up to 1.1 and 1.7 too low (MgO), and seven faces' affinities 0.3 and 0.4 eV off on average, and up to 0.9 and 1.2; the surface energy is untested."}, "notes": ["The cut breaks 12.3 Mg–O (2.09 Å) bonds per nm², for the two new faces together.", "The slab is bare and stoichiometric. A learned potential (PET-OMat) chose its cut and starting positions, from which r²SCAN relaxed it, with its middle held. A reconstruction may have been missed.", "The values leave out spin–orbit coupling.", "The remaining notes are on the crystal's structure and ground state.", "In our tests on compounds of Rh, Ir, Pd, Pt or Au with oxygen or a halogen, the gap in r²SCAN was typically 30 to 50% narrower than HSE06's, which may itself be too wide."], "structure": {"cell": {"a": 16.818, "b": 3.118, "c": 5.214, "beta": 90.37}, "sites": [["Mg", "2a", 0, 0, 0], ["Mg", "4i", 0.185, 0, 0.3338], ["Pt", "2d", 0, 0.5, 0.5], ["B", "4i", 0.3503, 0, 0.1572], ["O", "4i", 0.0589, 0, 0.342], ["O", "4i", 0.3088, 0, 0.38], ["O", "4i", 0.3223, 0, 0.9164], ["O", "4i", 0.4363, 0, 0.1704]], "relaxed_in": "r²SCAN", "starting_structure": "a calculated one from the Open Quantum Materials Database", "slab": {"atoms": 42, "thickness_A": 25.2, "surface_cell": {"a": 3.12, "b": 5.21, "gamma": 90.0}}}, "values": {"surface_energy_J_per_m2": 0.67, "ionisation_energy_eV": 6.68, "electron_affinity_eV": 3.9, "ionisation_energy_hse06_eV": 7.61, "electron_affinity_hse06_eV": 3.51, "gap_at_face_eV": 2.78, "tensile_surface_stress_averaged_over_directions_N_per_m": 2.1, "outer_atoms_move_out_from_slab_middle_A": {"O": -0.06}}, "ground_state": {"method": "r²SCAN", "program": "dft", "energy_above_hull_meV_per_atom": 0, "magnetic_order": "none"}, "run_times": {"this_property": ["The learned potential PET-OMat, first guess at the structure, which DFT may not use (14 atoms): 10 s on 4 vCPUs (Intel Xeon).", "The learned potential PET-OMat, screening and relaxations of candidate slabs, 3 runs (at most 128 atoms): from 1.9 min (1 face) to 15 min (14 faces) on 16 vCPUs (AMD EPYC), summing to 21 min.", "r²SCAN relaxation in a fixed cell, 6 runs (cell with vacuum): from 9 s (42 atoms, 24 k-points, 2 steps) to 37 s (84 atoms, 6 k-points, 6 steps) on 16 vCPUs, summing to 2.5 min.", "r²SCAN single point, 6 runs: from 7 s (28 atoms, 12 k-points, cell with vacuum) to 57 s (28 atoms, 28 k-points, cell with vacuum) on 4 vCPUs, summing to 2.5 min.", "r²SCAN single point, 7 runs (cell with vacuum): from 7 s (56 atoms, 4 k-points) to 39 s (84 atoms, 20 k-points) on 16 vCPUs, summing to 2.7 min.", "r²SCAN single point with band energies, 3 runs (cell with vacuum): from 22 s (42 atoms, 28 k-points, bands at 37 k-points) to 88 s (84 atoms, 20 k-points, bands at 20 k-points) on 16 vCPUs (Intel Xeon), summing to 3.0 min.", "r²SCAN single point with band energies, 2 runs (14 atoms, bands at 1 k-point): 13 s (64 k-points) and 15 s (100 k-points) on 4 vCPUs (Intel Xeon).", "HSE06 single point with band energies (14 atoms, 100 k-points, bands at 6 k-points): 30 s on 16 vCPUs (Intel Xeon).", "HSE06 single point, 3 runs (cell with vacuum): from 30 s (28 atoms, 12 k-points) to 3.0 min (56 atoms, 6 k-points) on 16 vCPUs (Intel Xeon), summing to 4.4 min.", "Together these used 9.3 vCPU-hours.", "These runs were for 3 cuts of its faces together."]}}